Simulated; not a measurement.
{"formula": "V3MnGa", "space_group": "C2/m", "property": "relaxed structure and formation energy", "method": {"name": "r²SCAN", "program": "dft", "known_error": "On magnetic metals in our tests, it missed measured formation enthalpies by 0.08 eV per atom and volumes by 2% on average. Its competing phases and elements may have used any of our builds. Put on one zero, their energies agreed within 0.13 meV per atom in nine of ten, but about one magnetic run in fifty ended in another state."}, "notes": ["A learned potential took the relaxation's first steps, and DFT finished it. No distortion of lower symmetry was looked for, except any that an order of spins or orbitals brings, so the crystal may be unstable against one.", "The hull is built from a list of measured and predicted phases of these elements, in the same method. Most of those were relaxed by a learned potential and then loosely by DFT, which in a few left the potential's cell as it was.", "In our tests the cohesive energies of 22 transition metals missed by 0.4 eV per atom on average, and a compound carries its elements' errors in proportion.", "The states at the Fermi level are averaged over about 0.1 eV.", "A label such as V1 counts that element's sites, in the structure's order.", "The formation energy is relative to bcc V, antiferromagnetic δ-Mn (lower in r²SCAN than its usual form) and α-Ga.", "Our list of phases has no other structure of this formula, so none was compared.", "r²SCAN can give a metal moments that are too large, or that the real one lacks, and can choose the wrong order.", "r²SCAN's large moments on V made several metals' volumes over 5% too large in our tests."], "values": {"formation_energy_eV_per_atom": -0.174, "energy_above_hull_meV_per_atom": 100, "cohesive_energy_eV_per_atom": 4.19, "band_gap_eV": 0.0, "states_at_fermi_level_per_eV_per_atom": 0.39, "unenhanced_sommerfeld_coefficient_mJ_per_K2_per_mol_of_atoms": 0.92, "density_g_per_cm3": 6.74, "volume_Å3_per_atom": 13.67, "magnetic_order": "antiferromagnetic", "kind_of_order_is_decided_in_this_method": true, "net_moment_μB_per_formula_unit": 0.0, "dimensions_of_bonding": 3, "is_polar": false, "nearest_neighbours_Å": {"V–Mn": 2.5, "V–V": 2.53, "Mn–Ga": 2.61}, "neighbours": {"V1": "5 Mn (1 at 2.50, 2 at 2.55 and 2 at 3.04 Å), 7 V (3 at 2.53 to 2.60 and 4 at 3.00 to 3.23 Å) and 2 Ga at 2.62 Å", "V2": "8 V (5 at 2.57 to 2.60 and 3 at 3.04 to 3.23 Å), 5 Ga (1 at 2.64, 2 at 2.68 and 2 at 2.96 Å) and 1 Mn at 3.07 Å", "V3": "3 Mn (1 at 2.59 and 2 at 2.62 Å), 7 V (4 at 2.60, 1 at 3.00 and 2 at 3.03 Å) and 3 Ga (1 at 2.69 and 2 at 2.89 Å)", "Mn": "9 V (6 at 2.50 to 2.62 and 3 at 3.04 to 3.07 Å), 2 Ga at 2.61 and 3.01 Å and 3 Mn (1 at 2.73 and 2 at 2.86 Å)", "Ga": "2 Mn at 2.61 and 3.01 Å, 10 V at 2.62 to 2.96 Å and 1 Ga at 2.73 Å"}, "lowest_mixture_of_other_formulas": [{"formula": "V3Ga", "space_group": "Fm-3m", "share_of_atoms": 0.6, "formation_energy_eV_per_atom": -0.278, "structure_is_from": "our own calculations"}, {"formula": "V5Mn6Ga", "space_group": "Immm", "share_of_atoms": 0.3, "formation_energy_eV_per_atom": -0.256, "structure_is_from": "Alexandria"}, {"formula": "Mn2VGa", "space_group": "Fm-3m", "share_of_atoms": 0.1, "formation_energy_eV_per_atom": -0.311, "structure_is_from": "the Materials Project"}], "energy_above_that_mixture_meV_per_atom": 100}, "structure": {"cell": {"a": 8.965, "b": 4.207, "c": 7.454, "beta": 103.58}, "sites": [["V", "4i", 0.0569, 0, 0.3602], ["V", "4i", 0.1484, 0, 0.0586], ["V", "4i", 0.2403, 0, 0.7529], ["Mn", "4i", 0.3435, 0, 0.4563], ["Ga", "4i", 0.4516, 0, 0.1602]], "relaxed_in": "r²SCAN", "before_relaxation": {"source": "a calculated one from the Alexandria database", "space_group": "C2/m", "cell": {"a": 8.814, "b": 4.132, "c": 7.32, "beta": 101.88}, "sites": [["V", "4i", 0.0698, 0, 0.3621], ["V", "4i", 0.1517, 0, 0.0579], ["V", "4i", 0.2358, 0, 0.7381], ["Mn", "4i", 0.3497, 0, 0.463], ["Ga", "4i", 0.453, 0, 0.1626]]}}, "run_times": {"relaxation_and_ground_state": ["The learned potential PET-OMat, first guess at the structure, which DFT may not use (10 atoms): 8 s on 4 vCPUs (AMD EPYC).", "r²SCAN single point (10 atoms, 72 k-points, spin-polarised): 97 s on 4 vCPUs (Intel Xeon).", "r²SCAN relaxation, 4 runs: from 18 s (10 atoms, 288 k-points, 8 steps) to 71 s (10 atoms, 300 k-points, spin-polarised, 9 steps) on 16 vCPUs (Intel Xeon), summing to 3.5 min.", "r²SCAN single point (10 atoms, 240 k-points, light settings): 23 s on 4 vCPUs (Intel Xeon).", "r²SCAN single point, 61 runs (spin-polarised): from 7 s (10 atoms, 240 k-points, light settings) to 70 s (20 atoms, 384 k-points) on 16 vCPUs, summing to 17 min.", "r²SCAN relaxation (10 atoms, 288 k-points, spin-polarised, 16 steps): 23 min on 16 vCPUs (Intel Xeon).", "r²SCAN single point with band energies (20 atoms, 384 k-points, bands at 239 k-points, spin-polarised): 91 s on 16 vCPUs (Intel Xeon).", "Together these used 12 vCPU-hours."]}}